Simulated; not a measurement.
{"step": "CH3CH2CH2* → CH3CH2CH* + H*", "face": "Rh(100)", "about": "Part of a network of reactions for the thermal atomic layer deposition of Rh on itself. The slab was cut from the crystal at rev-vdW-DF2's lattice (a = 3.811 Å), and is 7.6 Å thick, with its lowest 60% of atoms held. In rev-vdW-DF2 its surface energy is 14% above that of the lowest face that was tried, (111). In rev-vdW-DF2's tests of this slab with Cl, CO and an adatom, a finer k-mesh than the energies' moved an energy of adsorption by up to 0.01 eV (0.6%), a wider cell (where the site was the same) by 0.007 eV (0.4%), and more held layers by 0.02 eV (1.1%), where the percentages are of those energies' mean size.", "method": "Plane-wave PAW DFT in our DFT code. rev-vdW-DF2 made the structures and vibrations, from starts that learned potentials proposed, and r²SCAN+rVV10, optB88-vdW and RPBE are single points on those structures. optB88-vdW is close kin to rev-vdW-DF2, so their agreement shows little, and RPBE has no dispersion, so it binds large fragments too weakly. A star marks what is adsorbed. Each fragment is alone in its cell on a clean face, where a film that grows is crowded and rough. Energies are electronic, with no zero-point energy unless they say so. The slab is Rh80, with its lowest 48 atoms held, in a cell of 1.16 nm² by 25 Å, with a dipole correction. Its k-mesh is 2×2 shifted for structures and 3×3 for energies, which are extrapolated from a Gaussian smearing of 0.2 eV. Each energy had a search for lower electronic states. rev-vdW-DF2's also tested for a magnet, and the other methods have spin only where it found one. Wavenumbers are with the slab held still, so by the reduced mass the stretch of a bond to one of its atoms is too low, by up to about half where that atom is much the lighter. Reactants and products are each at their lowest found, and apart, from runs that aren't among those timed here. Atoms count as bonded within 1.22 times the sum of their covalent radii plus 0.1 Å, and hollows of different stacking aren't told apart.", "search": "The learned potential PET-MAD began 18 scans and 40 guesses with the bonds half made, and refined the lowest, which it also tried at 24 other places. Another learned potential climbed from 32 copies of the lowest tops. DFT tried 3 of the lowest paths, and a lower one may exist. Moves between sites and conformers are taken to be faster than the step. One calculator jumped between all these structures, which is the likely cause of any warning on its trajectory's energy.", "known_errors": ["Against 15 barriers of small molecules on Ru, Rh, Ir and NiAl, derived from measurements (three are those of functionals that match molecular beams, one of them RPBE), the mean absolute error was 0.41 eV (46% of the mean size) in rev-vdW-DF2, 0.50 (55%) in r²SCAN+rVV10, 0.35 (39%) in optB88-vdW and 0.16 (18%) in RPBE. On average rev-vdW-DF2 put the 7 from the gas 0.56 eV (77%) too low, the 5 splittings on the surface 0.29 eV (31%) too low and the 3 recombinations 0.28 eV (22%) too high. In rev-vdW-DF2, 29 differences between them of over 0.2 eV (0.87 on average) were 58% off, and 86% had the right sign. So rev-vdW-DF2 missed our pass mark (0.2 eV and 25%, with differences under 50% off and 85% right in sign). RPBE met it. Trends between faces are barely tested. No measured case had a halogen, a precursor or a large ligand, or was on Mo or a silicide.", "A random 162 steps were searched again on PET-MAD alone, about three times as hard and from another seed. In rev-vdW-DF2 its top was over 0.1 eV lower (about 14% of a typical barrier) in 24, and that much higher in 11. Only 10 of the lower ones were converged saddles that lead to the products, and those were at most 0.5 eV lower.", "As a test of the program alone, VASP made r²SCAN+rVV10 single points on the same structures for 1099 steps of smaller fragments without spin. Its barriers differed from our DFT code's by a mean 0.004 eV (0.6% of their mean size), and by at most 0.03."], "outcome": "The top is a saddle that was converged on DFT's forces, with a negative curvature along its mode. DFT relaxations from its two sides gave the structures before and after it. Those could stop at 0.05 eV/Å, so either may be a shelf and no true minimum.", "top_above_the_reactants_eV": {"rev-vdW-DF2": 0.26, "r²SCAN+rVV10": 0.24, "optB88-vdW": 0.28, "RPBE": 0.31, "range": "0.07 eV, 26% of their mean size (0.04 eV without RPBE)"}, "reaction_energy_eV": {"rev-vdW-DF2": -0.34, "r²SCAN+rVV10": -0.45, "optB88-vdW": -0.24, "RPBE": -0.22, "range": "0.23 eV, 74% of their mean size (0.21 eV without RPBE)", "signs": "agree"}, "rates": {"about": "By transition-state theory, at kT/h over the highest in free energy of the top and the two sides, with no tunnelling, diffusion or count of equivalent paths. Where two fragments meet, a constant is per site, and is to be multiplied by both coverages. The adsorbate's atoms vibrate harmonically on a rigid slab, with imaginary modes and those under 50 cm⁻¹ raised to that, which understates the entropy of what is loosely bound.", "°C": [200, 300, 400], "forward": {"rev-vdW-DF2_zero_point_change_to_the_top_eV": -0.1, "rev-vdW-DF2_prefactor_over_the_top_at_300_°C_per_s": "7.4e+12", "log10_rate_constant_per_s": {"rev-vdW-DF2": [11.1, 11.5, 11.8], "r²SCAN+rVV10": [11.3, 11.6, 11.9], "optB88-vdW": [10.8, 11.2, 11.5], "RPBE": [10.5, 11.0, 11.3], "range": [0.8, 0.6, 0.6], "range_without_RPBE": [0.5, 0.4, 0.4]}}, "backward": {"rev-vdW-DF2_zero_point_change_to_the_top_eV": 0.06, "rev-vdW-DF2_prefactor_over_the_top_at_300_°C_per_s": "1.1e+13", "log10_rate_constant_per_s": {"rev-vdW-DF2": [6.0, 7.3, 8.2], "r²SCAN+rVV10": [5.0, 6.4, 7.5], "optB88-vdW": [6.8, 8.0, 8.7], "RPBE": [6.7, 7.9, 8.7], "range": [1.8, 1.6, 1.2], "range_without_RPBE": [1.8, 1.6, 1.2]}}}, "in_rev-vdW-DF2": {"apart": {"CH3CH2CH2*": "C to 2 Rh; H to 1 Rh", "CH3CH2CH*": "C to 4 Rh; H to 2 Rh", "H*": "H to 2 Rh"}, "along_the_path": {"before": {"eV_against_the_top_on_the_structures_mesh": -0.26, "parting_C1–H2_Å": 1.17, "bonded": "C to 2 Rh; H to 1 Rh"}, "top": {"eV_against_the_top_on_the_structures_mesh": 0.0, "parting_C1–H2_Å": 1.6, "bonded": "C to 2 Rh; H to 1 Rh"}, "after": {"eV_against_the_top_on_the_structures_mesh": -0.55, "parting_C1–H2_Å": 2.79, "bonded": "C to 2 Rh; H to 2 Rh"}}, "at_the_top": {"bonds_to_the_slab_Å": {"C1–Rh(s)": [2.06, 2.12], "H2–Rh(s)": [1.61]}, "own_bonds_Å": {"C1–C4": 1.52, "C4–C7": 1.53}, "bader_charge_e": -0.13, "bader_charges_e": {"C1": -0.22, "C4": 0.05, "C7": 0.02}, "work_function_eV": {"clean": 5.37, "with_it": 4.91}, "d_band_centre_of_the_bonded_atoms_when_clean_eV": -1.69, "largest_move_of_a_slab_atom_Å": 0.16, "wavenumbers_cm-1": "759i 29 72 85 184 225 242 329 455 543 751 879 903 997 1028 1050 1178 1229 1269 1353 1390 1433 1438 1918 2786 2895 2904 2923 2988 3012", "structure_Å": "C1 0.00 0.00 1.72; H2 -0.27 -1.58 1.73; H3 -0.97 0.17 2.21; C4 1.14 0.12 2.71; H5 1.05 -0.69 3.46; H6 2.11 -0.05 2.21; C7 1.14 1.48 3.42; H8 0.18 1.66 3.92; H9 1.31 2.30 2.70; H10 1.94 1.52 4.18; Rh(s) 0.02 -1.44 0.16; Rh(s) 0.03 1.25 0.07"}}, "run_times": ["a search for a fragment's poses with the learned potential PET-MAD (90 atoms): 673 s on 16 vCPUs (Intel Xeon).", "a search for a step's saddles with the learned potential PET-MAD (90 atoms): 1,005 s on 16 vCPUs (AMD EPYC).", "rev-vdW-DF2 search for a saddle and its ends in our DFT code, with the learned potential PET-MAD choosing the steps (90 atoms): 1,326 s on 16 vCPUs (AMD EPYC).", "rev-vdW-DF2 relaxation of a slab in our DFT code (80 atoms): 67 s on 16 vCPUs (Intel Xeon).", "rev-vdW-DF2 single point on a slab in our DFT code, with a search for lower electronic states, 3 runs (80 to 90 atoms): 36 to 509 s each on 16 vCPUs (AMD EPYC).", "r²SCAN+rVV10 single point on a slab in our DFT code, with a search for lower electronic states, 2 runs (80 to 90 atoms): 157 to 225 s each on 16 vCPUs (AMD EPYC).", "optB88-vdW single point on a slab in our DFT code, with a search for lower electronic states, 2 runs (80 to 90 atoms): 99 to 129 s each on 16 vCPUs (Intel Xeon).", "RPBE single point on a slab in our DFT code, with a search for lower electronic states, 2 runs (80 to 90 atoms): 59 to 153 s each on 16 vCPUs (AMD EPYC, Intel Xeon).", "searches for saddles and their ends with a learned potential, and not DFT (90 atoms): 16 s on one shared H100.", "rev-vdW-DF2 force constants of an adsorbate by finite differences in our DFT code, 2 runs (90 atoms): 638 to 741 s each on 16 vCPUs (AMD EPYC)."]}